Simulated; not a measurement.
{"formula": "CeS2", "space_group": "Pnma", "property": "magnetic moments under pressure", "method": {"name": "r²SCAN, from cells of slightly less and more volume with the shape and atoms relaxed, at 0 K", "program": "dft", "known_error": "In our tests of r²SCAN on three strongly magnetic metals, the net moment's fall with pressure was within 12% of the measured one in two of them, but three times too small in YFe₂, and in 29 crystals whose d ln m/d ln V was 1 or more, another meta-GGA found no magnetic order in half, and typically differed by a factor of two in the rest."}, "notes": ["The remaining notes are on the crystal's structure and ground state.", "r²SCAN leaves the 4f electron of trivalent Ce at the Fermi level, which can make an insulator a metal. A partly filled 4f shell has several states in r²SCAN, and a calculation can end in one that is up to 0.1 eV per atom above the lowest.", "r²SCAN can give a metal moments that are too large, or that the real one lacks, and can choose the wrong order."], "caution": "Some of these results are doubtful; see the notes after them.", "structure": {"cell": {"a": 8.08, "b": 16.289, "c": 4.105}, "sites": [["Ce", "8d", 0.1292, 0.1115, 0.2198], ["S", "4c", 0.1018, 0.25, 0.6612], ["S", "4c", 0.3936, 0.25, 0.1458], ["S", "8d", 0.1252, 0.5671, 0.241]], "relaxed_in": "r²SCAN", "starting_structure": "a measured one from the Crystallography Open Database"}, "values": {"log_moment_slope_with_log_volume": 0.14, "hydrostatic_bulk_modulus_GPa": 69.5}, "ground_state": {"method": "r²SCAN", "program": "dft", "energy_above_hull_meV_per_atom": 7, "magnetic_order": "ferromagnetic", "kind_of_order_is_decided_in_this_method": false}, "notes_on_the_results": {"notes": ["With 2% less and more volume (steps of 0.02 in ln V), and the shape and atoms relaxed, in the same magnetic order, the pressure changes by +1.45 and −1.33 GPa, which is a bulk modulus of 69.5 GPa. Each 1% of volume changes a by 0.34%, b by 0.26% and c by 0.40%.", "The integral of the spin density's size, which is 0.37 μB per atom, changes by −0.29% when squeezed and by +0.26% when stretched, so d ln m/d ln V is 0.14. The net moment doesn't change.", "Its elastic constants didn't settle whether the structure is mechanically stable, and these results are for it with its symmetry kept.", "The remaining notes are on the crystal's structure and ground state.", "The crystal's relaxation moved far from the starting structure.", "The magnetic order is undecided, since the lowest states are too close to rank with confidence.", "The ground state's bands, in r²SCAN, touch or overlap only slightly, and that functional can close a real gap."]}, "run_times": {"this_property": ["r²SCAN relaxation in a fixed cell, with its SCF unconverged, 3 runs (24 atoms, 180 k-points, spin-polarised): 5.9 to 6.4 min each on 16 vCPUs (AMD EPYC), summing to 18 min.", "r²SCAN relaxation in a fixed cell, 3 runs (24 atoms, 180 k-points, spin-polarised): from 18 min (3 steps) to 33 min (6 steps) on 32 vCPUs (AMD EPYC), summing to 70 min.", "r²SCAN relaxation in a fixed cell, 3 runs (24 atoms, 180 k-points, spin-polarised): from 13 min (4 steps) to 15 min (5 steps) on 16 vCPUs (AMD EPYC), summing to 42 min.", "Together these used 53 vCPU-hours."]}}